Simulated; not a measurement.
{"material": "Im-3m Li(110) on I-43m Pd₁₆S₇(110)", "family": "joints between two conductors", "design": {"substrate": "Pd16S7", "film": "Li", "fit": 1}, "method": "One abrupt interface between two stoichiometric slabs in vacuum, at 0 K, with the film strained to the substrate. Indices are on the axes of each space group's standard setting. Each crystal was relaxed beforehand in r²SCAN+rVV10 in VASP. The learned potential PET-MAD ranked its faces and endings, and with D3 chose the arrangement, and but for magnetic metals and some other magnets set the film's thinning and inner displacements and each slab's far face, which DFT holds as they are. r²SCAN+rVV10 in our DFT code (PAW, 480 eV, dipole correction) relaxed up to 6 Å on each side of the interface, and the same atoms of each slab alone, for up to three pairs of endings. The values are those of the pair with the highest work of separation less the cost of its two cuts, which is the potential's less what the bare slabs gain in DFT.", "check_against_measurements": {"summary": "The works were compared with published values for 30 pairs. The 6 pairs of solid elements, whose values rest on estimated surface energies, were 0.27 J/m² off (root mean square), but the 24 of a metal on a carbide, nitride or boride, mostly measured as liquid drops and then raised by 28% (the median by which the solid metals' calculated surface energies exceed their liquids' measured surface tensions), were 1.3 J/m² too high on average, and their differences hardly beat predicting none (1.15 against 1.26 J/m²). The work functions of 41 faces, nearly all of elements, were 0.31 eV off, and 0.11 eV too low on average. Works between other compounds, and the distance, are unchecked. About a fifth of the library was added after this comparison: most of its magnets, ordered alloys and semimetals, every crystal of over 24 atoms, and those with Pr, Nd or a noble gas.", "properties": {"work of separation": {"bar": "missed, with an error in a change of 1.18 J/m², against a bar of 0.45 and 1.44 for predicting no change", "least_change_taken_as_resolved": "1.45 J/m²"}, "contact potential": {"bar": "missed, with an error in a change of 0.41 eV, against a bar of 0.30 and 0.82 for predicting no change", "least_change_taken_as_resolved": "0.45 eV"}}}, "warnings": ["Nothing tests how far the two crystals would react in time, or whether this interface could be grown. Other faces, endings or oxygen contents can give very different values."], "caution": "Some of these results are doubtful; see the notes after them.", "substrate": {"formula": "Pd16S7", "space_group": "I-43m", "lattice_lengths_A": [8.956, 8.956, 8.956], "face": "(110)", "cells_in_the_ending": 1, "outer_planes_before_relaxing": "Pd₄S₃, Pd₃ at 1.5 Å, PdS at 2.1 Å, Pd₂ at 2.6 Å", "on_the_relaxed_bare_face": "each element's outermost atom lies at a depth of 0.0 Å for S and 0.5 Å for Pd", "bare_work_function_eV": 5.39}, "film": {"formula": "Li", "space_group": "Im-3m", "lattice_lengths_A": [3.474, 3.474, 3.474], "face": "(110)", "cells_in_the_ending": 1, "outer_planes_before_relaxing": "Li, Li at 2.5 Å", "note": "The lattice lengths are the unstrained crystal's, and the bare levels the strained film's.", "bare_work_function_eV": 3.2}, "fit": "13 cells of Li(110) on 2 of Pd₁₆S₇(110), with [3-3-1] along [1-1-1], in 113.4 Å² and 157 atoms; the film is strained by +4.7% and −2.3% in the plane and +0.3% along its normal", "values": {"work_of_separation_J_per_m2": 2.81, "shortest_distance_across_A": 2.18, "contact_potential_eV": -2.19}, "standard_errors": {}, "definitions": {"work_of_separation_J_per_m2": "The energy to part the interface into two relaxed slabs, with the film still strained.", "shortest_distance_across_A": "The shortest distance between an atom of the substrate and one of the film.", "contact_potential_eV": "The film's work function less the substrate's, on the bare faces that join."}, "search": ["the learned potential PET-MAD, with D3's dispersion, relaxed 32 placings of 2 pairs of endings, and has a work of separation of 2.82 J/m² for this one", "Pd₁₆S₇ ends, before relaxing and in one cell of its face, in Pd₄S₃, Pd₃ at 1.5 Å, PdS at 2.1 Å, Pd₂ at 2.6 Å"], "other_endings": [], "bonding": "shortest distance across 2.18 Å (Li–S, the film's atom first); contacts within 1.17 times their covalent radii and 0.7 Å of both atoms' shortest: Li–S 21.2 per nm² at 2.18–2.71 Å, Li–Pd 32.6 per nm² at 2.47–3.07 Å", "structure": {"cell_A": [[7.756, 0.0, 0.0], [2.585, 14.626, 0.0], [0.0, 0.0, 35.84]], "symbols": "Pd Pd Pd S Pd Pd Pd S S Pd Pd Pd S Pd Pd Pd Pd Pd Pd Pd S S S Pd Pd Pd S Pd Pd Pd S S Pd Pd Pd S Pd Pd Pd Pd Pd Pd Pd S S S Pd Pd Pd S Pd Pd Pd S S Pd Pd Pd S Pd Pd Pd Pd Pd Pd Pd S S S Pd Pd Pd S Pd Pd Pd S S Pd Pd Pd S Pd Pd Pd Pd Pd Pd Pd S S S Li Li Li Li Li Li Li Li Li Li Li Li Li Li Li Li Li Li Li Li Li Li Li Li Li Li Li Li Li Li Li Li Li Li Li Li Li Li Li Li Li Li Li Li Li Li Li Li Li Li Li Li Li Li Li Li Li Li Li Li Li Li Li Li Li", "substrate_atoms": 92, "positions_from_the_learned_potential_A": [[0.54, 0.77, 6.84], [7.3, 3.76, 6.9], [3.7, 0.82, 6.9], [4.38, 6.2, 7.12], [2.14, 3.02, 7.52], [2.2, 5.78, 7.79], [4.72, 4.0, 7.79], [5.2, 1.85, 8.18], [7.76, 5.52, 8.19], [2.1, 0.31, 9.0], [7.35, 2.08, 9.0], [4.67, 6.61, 9.41], [1.76, 2.49, 9.69], [6.49, 4.59, 9.88], [4.75, 0.34, 9.87], [3.14, 4.43, 10.01], [0.75, 3.67, 11.54], [3.21, 1.93, 11.53], [6.43, 1.84, 11.54], [7.34, 6.68, 11.54], [10.31, 14.59, 11.52], [5.03, 3.68, 11.48], [1.78, 5.98, 11.47], [3.19, 4.5, 12.99], [4.74, 0.27, 13.09], [6.43, 4.56, 13.09], [1.82, 2.55, 13.6], [4.73, 6.67, 13.59], [7.37, 2.14, 14.15], [2.15, 0.32, 14.18], [7.69, 5.48, 14.77], [5.22, 1.7, 14.74], [4.76, 3.83, 15.2], [2.11, 5.77, 15.27], [2.2, 3.09, 15.81], [4.38, 6.02, 15.69], [3.81, 0.92, 16.34], [7.37, 3.89, 16.35], [0.56, 0.84, 16.3], [3.93, 7.9, 16.87], [6.29, 6.37, 16.94], [1.48, 5.59, 18.14], [4.96, 3.07, 17.98], [2.75, 3.66, 18.07], [2.21, 0.08, 17.91], [7.07, 2.2, 17.98], [5.71, 8.08, 6.84], [4.71, 11.08, 6.9], [8.88, 8.13, 6.9], [9.55, 13.51, 7.12], [7.31, 10.33, 7.52], [7.37, 13.1, 7.79], [2.14, 11.32, 7.79], [2.62, 9.16, 8.18], [5.17, 12.83, 8.19], [7.27, 7.62, 9.0], [4.76, 9.39, 9.0], [9.84, 13.92, 9.41], [6.93, 9.8, 9.69], [3.9, 11.9, 9.88], [2.16, 7.65, 9.87], [8.31, 11.75, 10.01], [5.92, 10.98, 11.54], [8.38, 9.24, 11.53], [3.84, 9.15, 11.54], [4.75, 13.99, 11.54], [5.14, 7.28, 11.52], [2.44, 10.99, 11.48], [6.96, 13.29, 11.47], [8.36, 11.82, 12.99], [2.16, 7.59, 13.09], [3.85, 11.88, 13.09], [6.89, 9.79, 13.39], [9.9, 13.99, 13.64], [4.77, 9.4, 14.24], [7.27, 7.68, 14.21], [5.09, 12.74, 14.76], [2.54, 9.02, 14.82], [2.2, 11.24, 15.19], [7.28, 13.16, 15.18], [7.37, 10.52, 15.45], [9.49, 13.43, 15.84], [8.94, 8.21, 16.51], [4.68, 11.25, 16.46], [6.35, 9.04, 17.43], [5.95, 0.1, 17.81], [3.11, 13.01, 17.86], [6.38, 13.01, 17.83], [2.04, 10.52, 17.86], [7.58, 11.05, 17.73], [7.8, 7.32, 18.56], [4.15, 9.72, 18.34], [4.44, 4.72, 29.0], [4.14, 6.4, 26.63], [4.44, 4.72, 24.2], [3.83, 6.4, 21.75], [4.1, 5.53, 18.06], [6.62, 6.97, 29.0], [6.33, 8.65, 26.63], [6.63, 6.97, 24.2], [6.24, 8.73, 21.99], [5.44, 7.63, 19.28], [7.22, 3.59, 29.0], [6.93, 5.28, 26.63], [7.22, 3.59, 24.2], [6.46, 5.09, 21.82], [6.12, 2.16, 20.07], [1.65, 5.84, 29.0], [1.36, 7.53, 26.63], [1.66, 5.84, 24.2], [8.51, 7.01, 20.93], [6.94, 4.68, 18.82], [3.84, 8.09, 29.0], [3.54, 9.78, 26.63], [3.84, 8.09, 24.2], [3.31, 9.41, 21.68], [2.48, 7.94, 18.88], [6.03, 10.34, 29.0], [5.73, 12.03, 26.63], [6.03, 10.34, 24.2], [5.65, 11.9, 22.06], [5.85, 10.93, 19.33], [8.22, 12.59, 29.0], [7.92, 14.28, 26.63], [8.22, 12.59, 24.2], [7.87, 14.33, 21.64], [8.53, 12.61, 19.25], [8.81, 9.22, 29.0], [8.52, 10.9, 26.63], [8.82, 9.22, 24.2], [8.46, 10.95, 21.93], [8.11, 9.5, 19.46], [3.24, 11.47, 29.0], [2.95, 13.15, 26.63], [3.25, 11.47, 24.2], [2.87, 13.19, 21.95], [3.23, 11.38, 19.83], [5.43, 13.72, 29.0], [2.55, 0.78, 26.63], [5.43, 13.72, 24.2], [2.52, 0.73, 21.99], [5.05, 13.53, 19.9], [5.03, 1.34, 29.0], [4.74, 3.03, 26.63], [5.04, 1.34, 24.2], [4.29, 3.04, 21.87], [3.93, 1.07, 19.1], [0.06, 0.22, 29.0], [7.52, 1.9, 26.63], [0.06, 0.22, 24.2], [7.9, 2.14, 22.04], [0.06, 0.15, 19.5], [2.25, 2.47, 29.0], [1.95, 4.15, 26.63], [2.25, 2.47, 24.2], [2.08, 4.28, 20.34], [1.42, 2.08, 18.75]], "relaxed_positions_A": [[0.54, 0.77, 6.84], [7.3, 3.76, 6.9], [3.7, 0.82, 6.9], [4.38, 6.2, 7.12], [2.14, 3.02, 7.52], [2.2, 5.78, 7.79], [4.72, 4.0, 7.79], [5.2, 1.85, 8.18], [7.76, 5.52, 8.19], [2.1, 0.31, 9.0], [7.35, 2.08, 9.0], [4.67, 6.61, 9.41], [1.76, 2.49, 9.69], [6.49, 4.59, 9.88], [4.75, 0.34, 9.87], [3.14, 4.43, 10.01], [0.75, 3.67, 11.54], [3.21, 1.93, 11.53], [6.43, 1.84, 11.54], [7.34, 6.68, 11.54], [10.31, 14.59, 11.52], [5.03, 3.68, 11.48], [1.78, 5.98, 11.47], [3.19, 4.5, 12.99], [4.74, 0.27, 13.09], [6.43, 4.56, 13.09], [1.79, 2.57, 13.67], [4.72, 6.7, 13.6], [7.32, 2.14, 14.18], [2.15, 0.35, 14.19], [7.66, 5.49, 14.79], [5.15, 1.73, 14.75], [4.72, 3.87, 15.25], [2.09, 5.82, 15.25], [2.16, 3.19, 15.88], [4.35, 6.07, 15.71], [3.73, 0.97, 16.39], [7.3, 3.83, 16.34], [0.54, 0.86, 16.38], [3.85, 7.89, 16.98], [6.46, 6.49, 16.63], [1.29, 6.06, 17.87], [4.76, 3.15, 18.04], [2.57, 3.99, 18.14], [2.21, 0.07, 17.96], [6.88, 2.23, 18.04], [5.71, 8.08, 6.84], [4.71, 11.08, 6.9], [8.88, 8.13, 6.9], [9.55, 13.51, 7.12], [7.31, 10.33, 7.52], [7.37, 13.1, 7.79], [2.14, 11.32, 7.79], [2.62, 9.16, 8.18], [5.17, 12.83, 8.19], [7.27, 7.62, 9.0], [4.76, 9.39, 9.0], [9.84, 13.92, 9.41], [6.93, 9.8, 9.69], [3.9, 11.9, 9.88], [2.16, 7.65, 9.87], [8.31, 11.75, 10.01], [5.92, 10.98, 11.54], [8.38, 9.24, 11.53], [3.84, 9.15, 11.54], [4.75, 13.99, 11.54], [5.14, 7.28, 11.52], [2.44, 10.99, 11.48], [6.96, 13.29, 11.47], [8.36, 11.82, 12.99], [2.16, 7.59, 13.09], [3.85, 11.88, 13.09], [6.91, 9.84, 13.4], [9.92, 14.02, 13.65], [4.78, 9.43, 14.26], [7.3, 7.68, 14.11], [5.1, 12.79, 14.73], [2.59, 9.05, 14.81], [2.19, 11.26, 15.22], [7.28, 13.2, 15.22], [7.37, 10.58, 15.48], [9.49, 13.43, 15.83], [8.8, 8.3, 16.35], [4.65, 11.31, 16.4], [6.28, 9.02, 17.37], [5.93, 0.07, 17.71], [3.1, 13.0, 17.89], [6.33, 12.94, 17.88], [1.98, 10.5, 17.88], [7.52, 10.98, 17.8], [8.01, 6.68, 20.14], [4.14, 9.84, 18.23], [4.49, 4.67, 29.26], [4.19, 6.36, 26.89], [4.49, 4.67, 24.47], [4.3, 6.4, 22.03], [4.16, 5.6, 18.03], [6.68, 6.92, 29.26], [6.38, 8.61, 26.89], [6.68, 6.92, 24.47], [6.67, 8.4, 21.86], [5.85, 7.38, 19.2], [7.27, 3.55, 29.26], [6.98, 5.24, 26.89], [7.28, 3.55, 24.47], [7.1, 5.25, 21.85], [6.06, 2.42, 20.15], [1.7, 5.8, 29.26], [1.41, 7.49, 26.89], [1.71, 5.8, 24.47], [9.31, 7.45, 21.98], [6.94, 4.79, 18.69], [3.89, 8.05, 29.26], [3.6, 9.74, 26.89], [3.9, 8.05, 24.47], [3.88, 9.57, 22.02], [2.78, 7.91, 19.26], [6.08, 10.3, 29.26], [5.78, 11.99, 26.89], [6.08, 10.3, 24.47], [5.89, 11.97, 22.19], [5.93, 10.7, 19.48], [8.27, 12.55, 29.26], [7.97, 14.24, 26.89], [8.27, 12.55, 24.47], [8.0, 14.39, 21.83], [8.51, 12.61, 19.28], [8.86, 9.17, 29.26], [8.57, 10.86, 26.89], [8.87, 9.17, 24.47], [8.68, 10.81, 21.94], [8.15, 8.78, 18.96], [3.3, 11.42, 29.26], [3.0, 13.11, 26.89], [3.3, 11.42, 24.47], [2.96, 13.16, 22.1], [3.24, 11.3, 19.86], [5.48, 13.67, 29.26], [2.6, 0.74, 26.89], [5.49, 13.67, 24.47], [2.6, 0.67, 22.16], [4.98, 13.48, 19.93], [5.09, 1.3, 29.26], [4.79, 2.99, 26.89], [5.09, 1.3, 24.47], [4.12, 3.27, 21.89], [3.99, 0.96, 19.17], [0.11, 0.17, 29.26], [7.57, 1.86, 26.89], [0.12, 0.17, 24.47], [7.87, 2.03, 22.21], [-0.02, 0.24, 19.49], [2.3, 2.42, 29.26], [2.01, 4.11, 26.89], [2.3, 2.42, 24.47], [1.94, 4.88, 20.22], [1.39, 2.19, 18.53]], "largest_force_eV_per_A": 0.051}, "notes_on_the_results": {"warnings": ["The joined cell has rearranged, moving an atom of S in Pd₁₆S₇ by 2.4 Å and an atom of Li in Li by 2.8 Å, and another search could end elsewhere.", "The crystals have begun to react or mix, and the values include that. These atoms have lost at least half of their shortest bonds to their own crystal, and are bonded to the other: 1 Pd of Pd₁₆S₇ (from S to Li), 1 S of Pd₁₆S₇ (from Pd to Li) and 1 Li of Li (from Li to S).", "Alone, the slab of Pd₁₆S₇ has rearranged, moving an atom of Pd by 1.9 Å, much as in the joined cell. Its bare levels are that slab's, and the work is measured against it."]}, "run_times": ["structure search with the learned potential PET-MAD and D3 (157 atoms): 286 s on 16 vCPUs (AMD EPYC).", "r²SCAN+rVV10 relaxation of a slab in our DFT code, 3 runs (65 to 157 atoms): 32 to 595 s each on 16 vCPUs (Intel Xeon).", "r²SCAN+rVV10 single point of a slab in our DFT code, 3 runs (65 to 157 atoms): 18 to 305 s each on 16 vCPUs (Intel Xeon)."]}